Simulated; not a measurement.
{"formula": "Mg2HgS3", "space_group": "Fdd2", "property": "point defect", "of": {"defect": "Hg vacancy"}, "method": {"name": "r²SCAN supercell at one k-point, searched from several starting structures in PBEsol, corrected for its size, and set against HSE06's band edges", "program": "VASP 6.6.1, with our DFT code for the band edges and the permittivity, and pydefect 0.10.1 for the correction", "known_error": "This sort of defect wasn't checked systematically, but donors' levels deeper than 0.1 eV were 0.4 eV from measured ones on average, and anion vacancies' 0.6 eV, and localised holes were up to 0.8 eV too deep; formation energies were 0.5 eV off for Schottky and Frenkel pairs, nearly all in halides, and a like calculation of neutral oxygen vacancies was 0.8 eV off."}, "notes": ["Charges from +4 to −2 were calculated, in a supercell of 72 atoms whose images lie 11.5 Å apart. There, at one mean-value k-point, away from Γ, VASP relaxed 45 defect structures with PBEsol, and then, with r²SCAN, the best at each charge that the defect held. A relaxation stops, often at its first step in the second functional, once it is predicted to gain under 4 meV more in the first or 8 meV in the second, and that gain is counted. One that runs out of steps may have up to 50 meV left. The size correction (after Kumagai and Oba) uses a static permittivity of 9.1 to 9.9 by axis.", "The remaining notes are on the crystal's structure and ground state.", "The gap in r²SCAN is typically 20 to 30% too narrow, by our tests."], "caution": "Some of these results are doubtful; see the notes after them.", "values": {"host_band_gap_eV": 2.75, "stable_charges": [4, 2, -1, -2], "further_charges_may_be_stable": true, "transition_levels": [{"charges": "+4/+2", "above_valence_band_eV": 0.23, "below_conduction_band_eV": 2.52}, {"charges": "+2/-1", "above_valence_band_eV": null, "below_conduction_band_eV": null}, {"charges": "-1/-2", "above_valence_band_eV": 1.61, "below_conduction_band_eV": 1.14, "kind": "hole localised at the defect"}], "formation_energy_with_fermi_level_at_valence_band_top_eV": {"+4": 0.28, "+3": 0.53, "+2": 0.74, "+1": 2.01, "0": 2.66, "-1": 3.49, "-2": 5.1}, "formation_energy_with_fermi_level_in_mid_gap_eV": 2.12, "growth_for_these_energies": {"favours_the_defect": "most", "chemical_potentials_from_elements_at_0_K_eV": {"Hg": -0.48}, "in_equilibrium_with": ["the phases into which the crystal would decompose, in its place", "elemental S", "solid HgS from the Materials Project"]}, "opposite_growth": {"chemical_potentials_from_elements_at_0_K_eV": {"Hg": 0.0}, "in_equilibrium_with": ["the phases into which the crystal would decompose, in its place", "elemental Hg"], "adds_to_formation_energy_eV": 0.48}, "unpaired_electrons": {"+4": 0, "+2": 0, "-1": 1, "-2": 0}, "capture_of_a_carrier": {"charge_before": 2, "captures": "electron", "zero_phonon_line_eV": 1.48, "relaxation_energy_eV": 1.34, "mean_phonon_energy_meV": null, "huang_rhys_factor": null, "classical_barrier_to_nonradiative_capture_eV": null, "emission_peak_if_radiative_eV": null, "emission_width_at_300_K_eV": null}}, "structure": {"cell": {"a": 8.116, "b": 24.353, "c": 11.504}, "sites": [["Mg", "8a", 0, 0, 0], ["Mg", "8a", 0, 0, 0.4986], ["Mg", "16b", 0.0015, 0.1657, 0.4978], ["Hg", "16b", 0.0004, 0.3312, 0.4989], ["S", "16b", 0, 0.2455, 0.3684], ["S", "16b", 0.0102, 0.0811, 0.875], ["S", "16b", 0.0092, 0.4173, 0.8775]], "relaxed_in": "r²SCAN", "starting_structure": "a calculated one from the Alexandria database"}, "ground_state": {"method": "r²SCAN", "program": "our DFT code", "energy_above_hull_meV_per_atom": 34, "magnetic_order": "none"}, "notes_on_the_results": {"notes": ["Aligned by the mean electrostatic potential, HSE06's valence-band top lies 0.40 eV below r²SCAN's, and its conduction-band bottom 0.15 eV above r²SCAN's, whose gap is 2.20 eV with the supercell's settings. These values leave out spin–orbit coupling, which hardly changes the ground state's gap. Unless it is said below, a deep level stays put while those edges move, so its depth changes by that edge's shift.", "The level (+4/+2) takes more than one electron at once, but there the charge +3 lies 0.02 eV higher, so near that a negative U isn't shown. The level (+2/−1) isn't settled, since if the localised hole comes out too deep, it comes out too near the valence band. The crossing (+2/−2) doesn't depend on that, and lies 1.09 eV above the valence-band top. At the level (−1/−2) the hole is localised on a single S (one with 3 Mg neighbours). Its energy is taken from the orbital that it empties, in the distorted cell with that orbital filled, since r²SCAN would spread it out, and moves with the valence-band top from r²SCAN to HSE06.", "At a charge of −2, its 4 nearest S (at first 2.57 Å away) move about 0.1 Å inwards. At a charge of +2, one S atom nearby moves 2.5 Å, into the empty site, and then has 2 S at 2.06 to 2.12 Å. At a charge of +4, one S atom nearby moves 2.3 Å, into the empty site, and then has 2 S at 1.98 to 2.11 Å, while one other S atom moves 2.3 Å towards the site, and 4 atoms have between them formed 3 S–S bonds of 1.98 to 2.12 Å. At a charge of −1 the defect has the localised hole. 85% of its orbital is on one S. The S's 3 bonds to Mg, of 2.37 Å, lengthen by 0.13 Å. The S moves 0.24 Å relative to those neighbours.", "At a charge of 0 it or the atoms near it can rearrange, but the best such structure that was found misses being stable by 0.09 eV where it comes nearest: one S atom nearby moves 1.1 Å, and then has 1 S at 2.11 Å and 1 Mg at 2.53 Å, while one other S atom moves 0.9 Å towards the site.", "These energies put the crystal 34 meV per atom above its competing phases of other formulas, so it is taken as level with them, which narrows the chemical potentials' range or fixes them.", "At a charge of +2 the defect can capture an electron from the conduction-band bottom, which frees 1.48 eV. The atoms then rearrange, by 16.1 amu^½ Å in mass-weighted distance, and give 1.34 eV to phonons, so the emission peaks at 0.14 eV. Of that relaxation, 0.16 eV is the correction for the cell's size, mostly for the ions' polarisation beyond it. The motion and its forces are only those within the cell. An atom moves by 1.5 Å or more, so that distance is too long if a like site lies nearer. By the forces that set off that motion, the phonons' mean energy is 22 meV, and so the Huang–Rhys factor is 60. That makes the band 0.41 eV wide at half its height in the cold, and 0.64 eV at 300 K. The two states' parabolas cross 0.00 eV up, which is the classical barrier to capture without light. Any error in HSE06's gap passes into these energies. This capture is at the level (+2/+1), 1.27 eV above the valence-band top and 1.48 eV below the conduction-band bottom. That isn't among the levels above, since the state at a charge of +1 misses being stable by 0.35 eV where it comes nearest. In that state, with one unpaired electron and 82% of the atoms' spin on two S, one S atom nearby moves 1.3 Å, and then has 1 S at 1.99 Å, while one other S atom moves 0.9 Å. One pair of parabolas doesn't describe so long a move, so the phonons' energy, the Huang–Rhys factor and the barrier can't be trusted. By these energies so much of what the capture frees goes to phonons that it would hardly give light, so its peak and width are only for information. In our tests in GaN, this method's emission peaks were 0.15 to 0.9 eV too low.", "At a charge of 0 or above, the vacancy's holes can bond the anions around it in many ways. So further starting structures brought those anions together, or moved one towards the empty site. The most promising new structures, if any, were also relaxed in r²SCAN, and count where it finds them clearly lower. A still lower one isn't ruled out. That near the valence-band top, and at so high a charge, (+4/+2) may not lie in the gap at all, given the error of the correction for the cell's size.", "With the Fermi level at the valence-band top, Mg on Hg's site and a distant vacancy of Mg together cost 1.4 eV less, so there this vacancy may turn into such a pair.", "These numbers aren't settled, and are only for information. Counted from the valence-band top, the runs put the level (+2/−1) at 0.92 eV.", "With the Fermi level less than 0.20 eV below the conduction-band bottom its energy is below zero, so it would form until it had pushed the Fermi level back.", "The size correction reaches 2.1 eV, so the energy at a charge of +4 is less sure. The level (+4/+2) lies inside r²SCAN's own valence band, and would leave the gap if it moved with that edge to HSE06's. Only the nearest neighbours are listed, so longer bonds may be left out. HSE06 often makes so wide a gap too narrow, by a few tenths of an eV or, in the widest, by over 2 eV, so levels may lie further from one edge or both than is given, and one just inside the true gap may be missed. The edges' error also passes into the formation energies of charged states, and of those with a shallow or localised carrier."]}, "run_times": {"this_property": ["Our DFT code, r²SCAN single point (24 atoms, 25 k-points): 18 s on 4 vCPUs (AMD EPYC).", "Our DFT code, HSE06 single point (24 atoms, 25 k-points): 1.7 min on 32 vCPUs (AMD EPYC).", "Our DFT code, r²SCAN single point with band energies (24 atoms, 32 k-points, bands at 4 k-points): 32 s on 4 vCPUs (AMD EPYC).", "Our DFT code, r²SCAN DFPT Γ-point phonons, permittivity and Born charges with their ground state (24 atoms, 32 k-points, further k-points of its own for the field's response): 3.4 min on 16 vCPUs (AMD EPYC).", "pydefect, finite-size charge corrections, 49 runs: 2 to 5 s each on 4 vCPUs (AMD EPYC), summing to 2.5 min.", "Its runs, timed or not, include those on the perfect crystal, and any on an element, but not those behind its hull of competing phases."]}}